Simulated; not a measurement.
{"formula": "Bi2Ti2O7", "space_group": "C2/m", "property": "quasiparticle band gap", "method": {"name": "G₀W₀ from r²SCAN with the DFT code's correction for the incomplete basis, without phonons or spin–orbit coupling, but for the values that name the coupling", "program": "The DFT code, with the basis correction from", "known_error": "In our tests on 28 compounds of Ti, V or Cr, G₀W₀ from r²SCAN with the basis correction and the self-energy's diagonal alone missed 9 measured band gaps by 0.3 eV on average (by 6% in the median) and by 0.9 at worst, and was too wide in 7 and too narrow in 2. It lay from 0.27 eV below to 2.61 eV above the 19 measured optical gaps, which excitons can lower, and differed from them by 32% in the median. Spin–orbit coupling was included in 24 of those tests."}, "notes": ["For the gap with spin–orbit coupling, each band edge is moved as the coupling moves it in r²SCAN.", "Excitons absorb light below this gap: by some tens of meV in a covalent semiconductor, by up to several tenths of an eV in an oxide, and by 1 to 4 eV where molecular ions or separate groups, such as NO₂⁻ or VO₄³⁻, hold them.", "Coordinates of k are in the reciprocal axes of the conventional cell."], "values": {"band_gap_eV": 4.22, "gap_type": "direct", "valence_top_at": "zone-boundary point k = (0, 0, 0.5)", "conduction_bottom_at": "zone-boundary point k = (0, 0, 0.5)", "least_direct_gap_eV": 4.22, "numerical_error_eV": 0.25, "quasiparticle_weight_at_valence_top": 0.77, "quasiparticle_weight_at_conduction_bottom": 0.81, "gap_between_the_same_states_in_r²SCAN_eV": 3.19, "gap_between_the_same_states_with_bare_exchange_eV": 10.5, "band_gap_with_spin_orbit_eV": 3.82, "least_direct_gap_with_spin_orbit_eV": 3.82}, "measured": ["Measured on Bi2Ti2O7 (Fd-3m): band gap 2.9 eV (powder).", "Measured on Bi2Ti2O7 (Fd-3m): band gap 3.0 eV."], "structure": {"cell": {"a": 7.598, "b": 8.203, "c": 5.18, "beta": 96.2}, "sites": [["Bi", "4g", 0, 0.2845, 0], ["Ti", "4i", 0.2391, 0, 0.4594], ["O", "2c", 0, 0, 0.5], ["O", "4i", 0.3922, 0, 0.7719], ["O", "8j", 0.2254, 0.3279, 0.7408]], "relaxed_in": "r²SCAN", "starting_structure": "a calculated one from the Alexandria database"}, "ground_state": {"method": "r²SCAN", "program": "dft", "energy_above_hull_meV_per_atom": 47, "band_gap_eV": 3.11, "band_gap_with_spin_orbit_eV": 2.79, "magnetic_order": "none"}, "notes_on_the_results": {"notes": ["In r²SCAN the conduction-band bottom lies elsewhere, at the zone-boundary point k = (0, 1, 0). G₀W₀ puts the band there 0.06 eV above its own bottom.", "On 36 k-points, with the screening and the empty bands cut off at 100 eV, G₀W₀'s gap is an unconverged 3.82 eV between the final edge states. Extrapolating the mesh, from 16 and 36 points, changes that by −0.01 eV. The DFT code's own correction for the incomplete basis, taken from two further runs on that finer mesh, one without it and one with it and with the program's own choice of bands and screening cutoff, changes it by +0.41 eV. The numerical error is about ±0.25 eV, mostly from the basis. The basis's share of that error isn't measured for this crystal, but is taken as 40% of the correction, and at least 0.25 eV.", "The compact d levels of Ti converge very slowly with the basis in GW, so where they form a band edge, the gap rests on the DFT code's correction for that basis, and may be off by a few tenths of an eV. Its accuracy isn't established for Ti, where the error may be larger.", "As is usual, this G₀W₀ takes only the self-energy's diagonal, and linearises the quasiparticle equation. The weights Z are from the runs without the basis correction.", "The DFT code gives the quasiparticle levels and their correction for the basis, and our own scripts extrapolate them in k-points and interpolate them onto a denser mesh of k-points.", "The remaining notes are on the crystal's structure and ground state.", "Another structure of this formula, one from the Materials Project in space group Pna2_1, lies 29 meV per atom below the crystal."]}, "run_times": {"this_property": ["G₀W₀@r²SCAN quasiparticle energies with their ground state (11 atoms, 16 k-points, 412 bands, 100 eV screening cutoff): 20 s on 4 vCPUs (AMD EPYC).", "G₀W₀@r²SCAN quasiparticle energies with their ground state (11 atoms, 36 k-points, 412 bands, 100 eV screening cutoff): 15 s on 16 vCPUs (AMD EPYC).", "r²SCAN single point with band energies (11 atoms, 54 k-points, bands at 15 k-points): 7 s on 4 vCPUs (AMD EPYC).", "G₀W₀@r²SCAN quasiparticle energies without the basis correction, with their ground state (11 atoms, 36 k-points, 412 bands, 100 eV screening cutoff): 34 s on 4 vCPUs (Intel Xeon).", "G₀W₀@r²SCAN quasiparticle energies with the basis correction, with their ground state (11 atoms, 36 k-points, 285 bands, 101 eV screening cutoff): 38 s on 4 vCPUs (Intel Xeon).", "r²SCAN+SOC single point with band energies (11 atoms, 54 k-points, with a search for the band edges over many further k-points): 8 s on 16 vCPUs (AMD EPYC).", "Together these used 13 vCPU-minutes."]}}